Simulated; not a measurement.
{"formula": "Y4IrSi3", "space_group": "Pmm2", "property": "orbital make-up of the electronic states", "method": {"name": "r²SCAN, with Löwdin's projections of the states", "program": "our DFT code", "known_error": "In our tests on 61 crystals, our DFT code and VASP agreed within 0.05 eV on a centre and 1 point on a share nine times in ten, but another choice of orbitals often changes a share by 10 to 60% of itself, and typically moves a centre by 0.1 eV, or by 0.3 for an early metal's d and 0.7 for a metal's p."}, "notes": ["Our DFT code projects the states on free atoms' orbitals, made orthogonal by Löwdin's method, and our own script averages over energy, so counts and shares are approximate.", "A shell's centre is the mean energy of the middle 80% of its filled states, over all its element's atoms, and its marks are the means around their 10% and 90% points. Its count includes its share of the bonds, so a formally empty shell has one too.", "Energies are from the Fermi level, and states are counted down to −12 eV, or −17 for Y 4d and Si 3p. A shell may have gaps between its marks, so its centre is a mean and needn't be a level. Weight in a distant band can pull a mark far out, and the centre too.", "Densities of states are of both spins, and are converged to about 5%, except beside narrow peaks and in dips. Those at the Fermi level are averaged over about 0.1 eV, so beside a steep edge they take in its tail.", "The rest of the states lies in shells that aren't named, such as most elements' outer s, or in no orbital, as between the atoms. Most metals' empty p shells aren't projected on, so their neighbours' counts and shares take in part of that weight.", "The d shell of Y is wide enough to take in part of the neighbours' states, so its weight in the filled states and at the Fermi level can be too high.", "These states are calculated without spin–orbit coupling, which would split Ir 5d."], "caution": "The crystal's structure or ground state is in some doubt; see the notes after the results.", "structure": {"cell": {"a": 3.844, "b": 4.257, "c": 10.714}, "sites": [["Y", "1a", 0, 0, 0], ["Y", "1b", 0, 0.5, 0.4989], ["Y", "1c", 0.5, 0, 0.714], ["Y", "1d", 0.5, 0.5, 0.2189], ["Ir", "1a", 0, 0, 0.2824], ["Si", "1b", 0, 0.5, 0.7822], ["Si", "1c", 0.5, 0, 0.4262], ["Si", "1d", 0.5, 0.5, 0.925]], "relaxed_in": "r²SCAN", "starting_structure": "a calculated one from the Alexandria database"}, "values": {"filled_shells": {"Y 4d": {"electrons_per_atom": 2.1, "centre_eV": -2.1, "lower_mark_eV": -6.1, "upper_mark_eV": -0.3}, "Ir 5d": {"electrons_per_atom": 8.1, "centre_eV": -2.8, "lower_mark_eV": -4.1, "upper_mark_eV": -1.3}, "Si 3p": {"electrons_per_atom": 3.0, "centre_eV": -3.01, "lower_mark_eV": -5.9, "upper_mark_eV": -0.9}}, "states_at_the_fermi_level_per_eV_per_atom": 0.61, "mean_states_per_eV_per_atom_in_ranges_from_the_fermi_level": {"−1.5 to 0 eV": 0.59, "−0.3 to 0 eV": 0.58, "0 to 0.3 eV": 0.59, "0 to 1.5 eV": 0.61}, "shares_at_the_fermi_level_percent": {"Y 4d": 59, "Si 3p": 16, "Ir 5d": 10, "the rest": 14}, "states_at_the_fermi_level_per_eV_per_atom_of_its_element": {"Y 4d": 0.72, "Ir 5d": 0.5, "Si 3p": 0.26}}, "ground_state": {"method": "r²SCAN", "program": "our DFT code", "energy_above_hull_meV_per_atom": 43, "magnetic_order": "ferromagnetic", "kind_of_order_is_decided_in_this_method": false}, "notes_on_the_results": {"notes": ["Within 1.5 eV of the Fermi level the density of states, per eV and atom and averaged over about 0.1 eV, is highest (0.92) at +1.05 eV. Within 1.5 eV of the Fermi level it is lowest (0.37) at the lower end of that range.", "The remaining notes are on the crystal's structure and ground state.", "The magnetic order is undecided, since the lowest states are too close to rank with confidence. DFT often gives a metal weak moments that the real one lacks, so this one's may not be real."]}, "run_times": {"this_property": ["Our DFT code, r²SCAN single point with density of states, 2 runs (8 atoms, 1,632-point k-mesh for the density of states, spin-polarised): 84 s (288 k-points) and 1.9 min (910 k-points) on 16 vCPUs (AMD EPYC)."]}}